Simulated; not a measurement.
{"formula": "Sc4Ir2Ga", "space_group": "R-3m", "property": "Bader charges", "method": {"name": "r²SCAN, with Bader's analysis of the density", "program": "our DFT code", "known_error": "In our tests on over 100 crystals, our DFT code's and VASP's mean charges of an element differed by 0.01 e in the median, and by about 0.3 e at most, in perchlorates, where our DFT code's match a calculation with all the electrons."}, "notes": ["A Bader charge is not an oxidation state: in a salt it's usually smaller, and in an alloy it also counts how the atoms share the space.", "Our own script averages the atoms' charges, and gives any maximum of the density on a bond between two like atoms of a non-metal or metalloid to those atoms.", "Electrons between the atoms, as in an electride, count as an atom's unless the density has a maximum there.", "The values leave out spin–orbit coupling."], "structure": {"cell": {"a": 4.589, "c": 21.971}, "sites": [["Sc", "6c", 0, 0, 0.1303], ["Sc", "6c", 0, 0, 0.3825], ["Ir", "6c", 0, 0, 0.2534], ["Ga", "3a", 0, 0, 0]], "relaxed_in": "r²SCAN", "starting_structure": "a calculated one from the Alexandria database"}, "values": {"mean_charges_e": {"Sc": 1.53, "Ir": -2.63, "Ga": -0.86}, "mean_basin_volumes_Å3": {"Sc": 11.4, "Ir": 33.8, "Ga": 20.2}}, "ground_state": {"method": "r²SCAN", "program": "our DFT code", "energy_above_hull_meV_per_atom": 21, "magnetic_order": "none"}, "run_times": {"this_property": ["Our DFT code, r²SCAN single point with Bader charges (7 atoms, 864 k-points): 19 s on 4 vCPUs (AMD EPYC)."]}}